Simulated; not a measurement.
{"formula": "Sc3AlO", "space_group": "P6_3/mmc", "property": "plasma frequency and Fermi velocity", "method": {"name": "r²SCAN", "program": "The DFT code and BoltzTraP2 26.3.1", "known_error": "In our tests on 28 metals, its plasma frequencies missed the measured ones by 13% in the median and were mostly too high, most of all in the magnets Fe and FeSn, at 1.7 and 2.6 times the measured."}, "notes": ["BoltzTraP2 interpolated the bands from 1638 irreducible k-points. The sums over the Fermi surface are at 300 K, without spin–orbit coupling. The plasma frequency is Drude's, unscreened. All electrons are taken to have one mean free path λ, which isn't calculated. Correlations that make electrons heavier are left out.", "These are the figures of the magnetic order that is given, and can change much with that order.", "The remaining notes are on the crystal's structure and ground state.", "r²SCAN can give a metal moments that are too large, or that the real one lacks, and can choose the wrong order."], "caution": "The crystal's structure or ground state is in some doubt; see the notes after the results.", "values": {"plasma_frequency_eV": 2.59, "rms_fermi_velocity_1e5_m_per_s": 2.77, "resistivity_times_mean_free_path_1e-16_ohm_m2": 21.9, "lowest_plasma_frequency_eV": 2.47, "highest_plasma_frequency_eV": 2.81, "resistivity_times_mean_free_path_along_best_axis_1e-16_ohm_m2": 18.1, "resistivity_times_mean_free_path_along_worst_axis_1e-16_ohm_m2": 24.4, "spin_polarisation_of_current_percent": 4}, "structure": {"cell": {"a": 6.181, "c": 5.161}, "sites": [["Sc", "6h", 0.8328, 0.6656, 0.25], ["Al", "2c", "1/3", "2/3", 0.25], ["O", "2a", 0, 0, 0]], "relaxed_in": "r²SCAN", "starting_structure": "a calculated one from the Alexandria database"}, "ground_state": {"method": "r²SCAN", "program": "dft", "energy_above_hull_meV_per_atom": 24, "magnetic_order": "ferromagnetic", "kind_of_order_is_decided_in_this_method": false}, "notes_on_the_results": {"notes": ["The plasma frequency is 2.47 eV in the ab plane and 2.81 along c, with a root mean square of 2.59.", "The resistivity times λ is 24.4 × 10⁻¹⁶ Ω m² in the ab plane and 18.1 along c, with a harmonic mean of 21.9.", "The mean plasma frequency is 1.87 eV for the majority spin and 1.79 eV for the minority spin, which add in squares. In these sums the two spins have 0.23 and 0.34 states per eV and atom, with root-mean-square velocities of 3.12 and 2.49 × 10⁵ m/s. With one relaxation time, the current's spin polarisation is 4%, in favour of the majority spin.", "The remaining notes are on the crystal's structure and ground state.", "The crystal lies 24 meV per atom above another structure of this formula, one from OQMD in space group Pm-3m.", "The magnetic order is undecided, since a rougher run with opposed spins, which are slight within the atomic spheres, ended near or below parallel spins and wasn't followed up."]}, "run_times": {"this_property": ["r²SCAN single point with band energies, 10 runs (10 atoms, 640 k-points, spin-polarised): from 13 s (bands at 50 k-points) to 27 s (bands at 819 k-points) on 16 vCPUs (AMD EPYC), summing to 3.2 min.", "BoltzTraP2, band interpolation and Boltzmann transport, 5 runs (10 atoms, 12 bands): from 4 s (112 irreducible k-points) to 26 s (1,638 irreducible k-points) on 4 vCPUs (Intel Xeon), summing to 50 s.", "Together these used 54 vCPU-minutes."]}}